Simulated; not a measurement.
{"formula": "La3PdAg", "space_group": "C2/m", "property": "orbital make-up of the electronic states", "method": {"name": "r²SCAN, with Löwdin's projections of the states", "program": "our DFT code", "known_error": "In our tests on 61 crystals, our DFT code and VASP agreed within 0.05 eV on a centre and 1 point on a share nine times in ten, but another choice of orbitals often changes a share by 10 to 60% of itself, and typically moves a centre by 0.1 eV, or by 0.3 for an early metal's d and 0.7 for a metal's p."}, "notes": ["Our DFT code projects the states on free atoms' orbitals, made orthogonal by Löwdin's method, and our own script averages over energy, so counts and shares are approximate.", "A shell's centre is the mean energy of the middle 80% of its filled states, over all its element's atoms, and its marks are the means around their 10% and 90% points. Its count includes its share of the bonds, so a formally empty shell has one too.", "Energies are from the Fermi level, and states are counted down to −12 eV, or −17 for La 5d. A shell may have gaps between its marks, so its centre is a mean and needn't be a level. Weight in a distant band can pull a mark far out, and the centre too.", "Densities of states are of both spins, and are converged to about 5%, except beside narrow peaks and in dips. Those at the Fermi level are averaged over about 0.1 eV, so beside a steep edge they take in its tail.", "The rest of the states lies in shells that aren't named, such as most elements' outer s, or in no orbital, as between the atoms. Most metals' empty p shells aren't projected on, so their neighbours' counts and shares take in part of that weight.", "The d shell of La is wide enough to take in part of the neighbours' states, so its weight in the filled states and at the Fermi level can be too high.", "The f shell of La is empty in the free atom, so its count is mixed in from other states, and its weight in the filled states and at the Fermi level depends much on the projection."], "caution": "The crystal's structure or ground state is in some doubt; see the notes after the results.", "values": {"filled_shells": {"La 5d": {"electrons_per_atom": 2.2, "centre_eV": -1.39, "lower_mark_eV": -4.0, "upper_mark_eV": -0.2}, "La 4f": {"electrons_per_atom": 0.1, "centre_eV": -1.59, "lower_mark_eV": -4.3, "upper_mark_eV": -0.1}, "Pd 4d": {"electrons_per_atom": 9.2, "centre_eV": -3.5, "lower_mark_eV": -4.2, "upper_mark_eV": -2.9}, "Ag 4d": {"electrons_per_atom": 9.7, "centre_eV": -5.28, "lower_mark_eV": -5.8, "upper_mark_eV": -4.8}}, "states_at_the_fermi_level_per_eV_per_atom": 0.96, "mean_states_per_eV_per_atom_in_ranges_from_the_fermi_level": {"−1.5 to 0 eV": 0.77, "−0.3 to 0 eV": 0.94, "0 to 0.3 eV": 1.01, "0 to 1.5 eV": 1.42}, "shares_at_the_fermi_level_percent": {"La 5d": 73, "La 4f": 7, "Pd 4d": 3, "Ag 4d": 1, "the rest": 17}, "states_at_the_fermi_level_per_eV_per_atom_of_its_element": {"La 5d": 1.17, "La 4f": 0.11, "Pd 4d": 0.12, "Ag 4d": 0.043}}, "structure": {"cell": {"a": 11.184, "b": 7.004, "c": 8.332, "beta": 112.05}, "sites": [["La", "4i", 0.0077, 0, 0.235], ["La", "4i", 0.3027, 0, 0.6653], ["La", "4i", 0.3072, 0, 0.1398], ["Pd", "4g", 0, 0.2996, 0], ["Ag", "4h", 0, 0.2997, 0.5]], "relaxed_in": "r²SCAN", "starting_structure": "a calculated one from the Alexandria database"}, "ground_state": {"method": "r²SCAN", "program": "our DFT code", "energy_above_hull_meV_per_atom": 55, "magnetic_order": "antiferromagnetic"}, "notes_on_the_results": {"notes": ["Within 1.5 eV of the Fermi level the density of states, per eV and atom and averaged over about 0.1 eV, is highest (2.02) at +1.40 eV. Within 1.5 eV of the Fermi level it is lowest (0.52) at −1.30 eV.", "The remaining notes are on the crystal's structure and ground state.", "Only some starts reach its moments, and DFT often gives such a metal moments that the real one lacks, so this one's may not be real.", "In its magnetic order, a distortion strains the crystal by up to 0.6% and shifts atoms by up to 0.03 Å, which is averaged out in the structure that is given."]}, "run_times": {"this_property": ["Our DFT code, r²SCAN single point with density of states, 2 runs (20 atoms, 90 k-points, 594-point k-mesh for the density of states, spin-polarised): 11 to 14 min each on 16 vCPUs (Intel Xeon)."]}}